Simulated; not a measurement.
{"formula": "NaCuThTe3", "space_group": "Cmcm", "property": "spin–orbit splittings at the band edges", "method": {"name": "r²SCAN with spin–orbit coupling", "program": "dft", "known_error": "In our tests on 11 semiconductors with no atom heavier than tellurium, r²SCAN's split-off energies were typically 5% under the measured ones (in Carrier and Wei, arXiv:cond-mat/0403409), while its gaps are usually too narrow, and its spin splittings have had only one test against measurement (Sakano et al., arXiv:1205.3005)."}, "notes": ["The bands, and so the gap, were made self-consistent with spin–orbit coupling, with no atom moved.", "The crystal has an inversion, which with time reversal keeps every level twofold, so no band's spins are split.", "Coordinates of k are in the reciprocal axes of the conventional cell.", "The remaining notes are on the crystal's structure and ground state.", "r²SCAN+rVV10 puts Cu's and Ag's filled d levels too high, so such a compound's gap is typically 0.6 to 1.1 eV too narrow, and can close.", "With spin–orbit coupling a gap in r²SCAN+rVV10 is usually too narrow, so it needn't be nearer the real one than the gap without."], "values": {"r²SCAN_gap_without_the_coupling_eV": 1.24, "r²SCAN_gap_with_the_coupling_eV": 1.12, "valence_top_at": "Γ", "conduction_bottom_at": "zone-boundary point k = (0, 1, 0)", "valence_spin_splitting_meV": 0, "valence_spin_splitting_coefficient_α_eV_Å": 0, "conduction_spin_splitting_meV": 0, "conduction_spin_splitting_coefficient_α_eV_Å": 0}, "structure": {"cell": {"a": 4.338, "b": 14.454, "c": 11.528}, "sites": [["Na", "4c", 0, 0.2422, 0.25], ["Cu", "4c", 0, 0.5248, 0.25], ["Th", "4a", 0, 0, 0], ["Te", "4c", 0, 0.9157, 0.25], ["Te", "8f", 0, 0.3582, 0.5758]], "relaxed_in": "r²SCAN+rVV10", "starting_structure": "a calculated one from the Open Quantum Materials Database"}, "ground_state": {"method": "r²SCAN+rVV10", "program": "dft", "energy_above_hull_meV_per_atom": 7, "magnetic_order": "none"}, "notes_on_the_results": {"notes": ["Without the coupling, neither edge is a threefold level that lies clear of the other bands, so no split-off energy is given."]}, "run_times": {"this_property": ["r²SCAN single point, 2 runs (12 atoms): 17 s (24 k-points) and 22 s (120 k-points) on 4 vCPUs (Intel Xeon).", "r²SCAN single point with band energies (12 atoms, 24 k-points, bands at 57 k-points): 6 s on 16 vCPUs (AMD EPYC).", "r²SCAN single point with band energies (12 atoms, 24 k-points, bands at 12 k-points): 11 s on 4 vCPUs (AMD EPYC).", "r²SCAN+SOC single point with band energies (12 atoms, 24 k-points, with a search for the band edges over many further k-points): 15 s on 16 vCPUs (AMD EPYC).", "Together these used 8.9 vCPU-minutes."]}}